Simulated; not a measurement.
{"formula": "CaY2Se4", "space_group": "Imma", "property": "spin–orbit splittings at the band edges", "method": {"name": "r²SCAN with spin–orbit coupling", "program": "dft", "known_error": "In our tests on 11 semiconductors with no atom heavier than tellurium, r²SCAN's split-off energies were typically 5% under the measured ones (in Carrier and Wei, arXiv:cond-mat/0403409), while its gaps are usually too narrow, and its spin splittings have had only one test against measurement (Sakano et al., arXiv:1205.3005)."}, "notes": ["The bands, and so the gap, were made self-consistent with spin–orbit coupling, with no atom moved.", "The crystal has an inversion, which with time reversal keeps every level twofold, so no band's spins are split.", "The remaining notes are on the crystal's structure and ground state.", "The gap in r²SCAN+rVV10 is typically 20 to 30% too narrow, by our tests."], "caution": "The crystal's structure or ground state is in some doubt; see the notes after the results.", "values": {"r²SCAN_gap_without_the_coupling_eV": 1.43, "r²SCAN_gap_with_the_coupling_eV": 1.33, "valence_top_at": "Γ", "conduction_bottom_at": "Γ", "valence_split_off_energy_eV": 0.4, "valence_spin_splitting_meV": 0, "valence_spin_splitting_coefficient_α_eV_Å": 0, "conduction_spin_splitting_meV": 0, "conduction_spin_splitting_coefficient_α_eV_Å": 0}, "structure": {"cell": {"a": 8.254, "b": 8.269, "c": 11.444}, "sites": [["Ca", "4a", 0, 0, 0], ["Y", "4b", 0, 0, 0.5], ["Y", "4c", 0.25, 0.25, 0.25], ["Se", "8h", 0, 0.0113, 0.2534], ["Se", "8i", 0.2434, 0.25, 0.5011]], "relaxed_in": "r²SCAN+rVV10", "starting_structure": "a calculated one from the Alexandria database"}, "ground_state": {"method": "r²SCAN+rVV10", "program": "dft", "energy_above_hull_meV_per_atom": 18, "magnetic_order": "none"}, "notes_on_the_results": {"notes": ["Without the coupling, the valence edge at Γ has three levels within 211 meV. With it, the second pair of levels there lies 126 meV lower than the first, and the third 489 meV lower. That fits one threefold level which the crystal field has split, with a split-off energy of 398 meV, though the levels' orbitals weren't examined.", "Without the coupling, the conduction edge isn't a threefold level that lies clear of the other bands, so it gets no split-off energy.", "The remaining notes are on the crystal's structure and ground state.", "The crystal lies 18 meV per atom above another structure of this formula, one built by analogy with a form of CaY₂S₄, in space group Pnma."]}, "run_times": {"this_property": ["r²SCAN single point, 2 runs (14 atoms): 12 s (3×3×3 k-mesh) and 24 s (5×5×5 k-mesh) on 4 vCPUs (AMD EPYC).", "r²SCAN single point with band energies (14 atoms, 3×3×3 k-mesh, bands at 55 k-points): 11 s on 16 vCPUs (AMD EPYC).", "r²SCAN single point with band energies (14 atoms, 3×3×3 k-mesh, bands at 4 k-points): 12 s on 4 vCPUs (AMD EPYC).", "r²SCAN+SOC single point with band energies (14 atoms, 3×3×3 k-mesh, with a search for the band edges over many further k-points): 21 s on 16 vCPUs (AMD EPYC).", "Together these used 12 vCPU-minutes."]}}